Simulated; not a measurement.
{"formula": "YAgSi", "space_group": "P-62m", "property": "electron–phonon coupling and superconductivity", "method": {"name": "An attempt at harmonic phonons and their coupling to the electrons by linear response in r²SCAN, without spin–orbit coupling, and then at the isotropic Eliashberg equations, with an assumed μ* of 0.13, the conventional value (arXiv:cond-mat/9604124), which we take at the phonons' root mean square energy", "program": "dft"}, "notes": ["The DFT code relaxed the crystal again in r²SCAN, where its volume is the same. Linear response gave its harmonic phonons and their coupling to the electrons, on a mesh that stands for a supercell 13 Å wide. The electrons' smearing of 0.4 eV, with which the phonons were calculated, can hide a weak charge-density wave. For the sums over the Fermi surface, the phonons and their coupling were interpolated onto a much denser mesh.", "With an eighth of the points on the mesh for the Fermi surface, λ comes out within 1%. The full mesh's density of states is within 3% of the converged one. The phonons' own mesh wasn't refined. At q = (0, 0, 0.5) and q = (0.5, 0, 0.5) in the reciprocal axes of the cell that is given, where a distortion would double the primitive cell, the phonons are merely interpolated, so an instability there could be missed."], "caution": "Some of these results are doubtful; see the notes after them.", "structure": {"cell": {"a": 7.041, "c": 4.191}, "sites": [["Y", "3f", 0.4173, 0, 0], ["Ag", "3g", 0.7503, 0, 0.5], ["Si", "1a", 0, 0, 0], ["Si", "2d", "1/3", "2/3", 0.5]], "relaxed_in": "r²SCAN", "starting_structure": "a calculated one from the Materials Project"}, "values": {"electron_phonon_coupling_lambda": null, "superconducting_temperature_K": null}, "ground_state": {"method": "r²SCAN", "program": "dft", "energy_above_hull_meV_per_atom": 0, "magnetic_order": "none"}, "notes_on_the_results": {"notes": ["No value is given. It is a semimetal or a poor metal, with a plasma energy of 1.3 eV in r²SCAN, whose few carriers depend too much on the functional and the mesh.", "The run's numbers follow all the same. They may be far off.", "Coupling: λ = 0.13, with 0.13 states per eV per atom at r²SCAN's Fermi level. The phonons that couple have a logarithmic mean of 17.7 meV and a root mean square of 22.8 meV, so λ⟨ω²⟩ = 67 meV². That product goes inversely as the mass of the atoms that move, so it weighs light atoms most, and compares the strength of scattering only between crystals of like masses. The highest phonon is 38.5 meV.", "Phonons under 17.7 meV give half of λ. By wavevector, the 10% of the zone that couples most strongly gives half. The three lowest of the 27 branches give 14%. By the atoms that move, Y gives 0.05, Ag gives 0.04 and Si gives 0.04.", "Transition: the isotropic Eliashberg equations give none down to 0.1 K with an assumed repulsion of μ* = 0.13, or even 0.10.", "The coupling makes the electrons 1 + λ = 1.13 times as heavy, and with that their heat capacity over the temperature is γ = 1.07 mJ/(mol K²) per formula unit. The bands alone give a plasma energy of E = 1.3 eV and a Fermi speed of v = 0.31 × 10⁶ m/s, in the mean over directions. With no isotropic transition, no gap, penetration depth or coherence length is given."], "on_the_method": {"known_error": "In our tests on 39 superconductors it gave 0.3 to 5.5 times the measured transition temperature, and typically 1.3 times, on 20 its λ was typically 1.5 times the value inferred from experiment, and a few metals that hardly superconduct, or don't, got transitions of up to 12 K. Those runs had passed the checks that this one failed."}}, "run_times": {"this_property": ["r²SCAN single point, 2 runs (9 atoms): 7 s (96 k-points) and 15 s (588 k-points) on 4 vCPUs.", "r²SCAN relaxation (9 atoms, 243 k-points, 2 steps): 14 s on 4 vCPUs (Intel Xeon 6975P-C).", "r²SCAN DFPT electron–phonon coupling with its ground state, Boltzmann resistivity and Eliashberg equations (9 atoms, 324 k-points, 12-point q-mesh, 6,144-point fine k- and q-mesh): 8.0 min on 60 vCPUs (AMD EPYC).", "Together these used 8.0 vCPU-hours."]}}